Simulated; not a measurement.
{"formula": "PtSb2", "space_group": "Pa-3", "property": "the elastic constants, and the bulk, shear and Young's moduli", "method": {"name": "small strains, starting from the crystal as relaxed in LDA", "program": "our DFT code", "run_in": "LDA", "as_run": ["Our DFT code strained the relaxed crystal, in LDA."], "in_general": "The cell is strained slightly along each independent direction, its atoms are relaxed, and the elastic constants are read from the stresses, in the ground state's own method and magnetic order. The moduli are Hill's means for a dense polycrystal at 0 K. They say how a perfect crystal gives at first, and nothing of when it yields or breaks. Our DFT code, VASP or ABINIT gives the forces and stresses, and our own scripts fit the constants to them. Outside our DFT code they also relax the atoms, and they correct VASP's stress for its cutoff."}, "notes": ["Our DFT code strained the relaxed crystal, in LDA."], "values": {"bulk_modulus_in_GPa": 128, "shear_modulus_in_GPa": 67, "Young's_modulus_in_GPa": 170}, "structure": {"cell": {"a": 6.421}, "sites": [["Pt", "4a", 0, 0, 0], ["Sb", "8c", 0.3746, 0.3746, 0.3746]], "relaxed_in": "LDA", "starting_structure": "a measured one from the Crystallography Open Database"}, "notes_on_the_results": {"notes": ["Elastic constants in GPa (atoms relaxed under strains of about 2%): C₁₁ = 251, C₁₂ = 66.1, C₄₄ = 53.4.", "A polycrystal, by Hill's mean: bulk modulus 128 GPa, shear modulus 66.6 GPa, Young's modulus 170 GPa, Poisson's ratio 0.28."]}, "run_times": {"this_calculation": ["Our DFT code, LDA relaxation in a fixed cell for the elastic constants, 2 runs (12 atoms, 11×11×11 k-mesh): 3.9 min (5 steps) and 5.4 min (4 steps) on 16 vCPUs (Intel Xeon)."]}}